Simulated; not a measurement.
{"material": "Sr(111) on B-ended HfB₂(0001) (aluminium diboride structure)", "family": "metal films on borides", "design": {"metal": "Sr(111)", "substrate": "HfB2(0001):B"}, "interface": "Sr(111) on B-ended HfB₂(0001) (aluminium diboride structure)", "metal_structure": "fcc", "model": "A clean film on a clean face, at 0 K. It is strained to a common cell with at least six of its atoms to a layer, and never to a smaller one or a multiple of that, even where the two lattices match, so it usually meets the face at many different sites. The work of adhesion is the work to part them, or twice the metal's surface energy if that is less. The contact angle follows from it by the Young–Dupré equation.", "method": "r²SCAN+rVV10 with PAW at 450 eV, in the DFT code. The learned potential PET-MAD searched for the face's reconstruction and the film's placing, and DFT relaxed the lowest that it found, with the ceramic's lower half held and the film's outer layers rigid. There is no dipole correction. The metal's surface energy is for the film's own strain, by r²SCAN+rVV10, with its own PAW datasets and a smooth cutoff centred on 300 eV. The crystal was strained in the plane as the film is, and its planes' spacing was relaxed. A slab of eight such planes, with one cell in the plane and so no room to reconstruct, was relaxed, and counted from that crystal. With no strain that method gives 0.43 J/m², against 0.43 at 450 eV in the DFT code. Each material's crystal, the ceramic's surface energy and an insulator's band edges were calculated once beforehand, and aren't among this design's timed runs. The crystals and edges are from the DFT code, and a surface energy whose method isn't given above is from the DFT code.", "check_against_measurements": {"summary": "The work of adhesion was compared with published wetting, mostly read at second hand (Samsonov 1973, Passerone 2006 and 2007, and others). Nearly all is of liquid drops, whose works were divided by 0.78, the median ratio of the liquids' measured tensions to the calculated surface energies. On 18 pairs, changes were 1.21 J/m² off, against 1.36 for predicting none. All 18 were calculated to wet fully, though 13 were measured at over 90°, perhaps on oxidised faces. Each value is then twice the metal's surface energy, whatever the substrate. With one disputed pair, Cu on TiB₂, the method is no better than predicting no change. The height is unchecked. Those pairs are all on TiB₂, ZrB₂ and HfB₂, so the other borides are unchecked, as are films of Sb, Bi and compounds.", "properties": {"work of adhesion": {"bar": "missed, with an error in a change of 1.21 J/m² where at most 0.45 was allowed, and 55% of signs right where 80% were needed", "least_change_taken_as_resolved": "1.3 J/m²"}}}, "caution": "Some of these results are doubtful; see the notes after them.", "work_of_adhesion_J_per_m2": 0.97, "work_to_part_J_per_m2": 3.53, "work_to_part_before_sides_relax_J_per_m2": 3.85, "work_to_part_by_PET_MAD_J_per_m2": 2.71, "given_back_as_sides_relax_J_per_m2": {"film": 0.21, "ceramic": 0.1}, "contact_angle_degrees": 0, "metal_surface_energy_J_per_m2": 0.49, "ceramic_surface_energy_mean_of_both_faces_J_per_m2": 4.41, "first_layer_above_highest_ceramic_atom_angstrom": 2.21, "first_layer_to_nearest_ceramic_atom": {"Sr–Hf": {"least_angstrom": 3.93, "mean_angstrom": 4.02, "film_atoms": 7, "film_atoms_near_the_least": 7, "near_means_within_angstrom": 0.35}, "Sr–B": {"least_angstrom": 2.67, "mean_angstrom": 2.7, "film_atoms": 7, "film_atoms_near_the_least": 7, "near_means_within_angstrom": 0.35}}, "in_the_top_angstrom_of_a_cell_of_the_bare_face": "2 B", "area_angstrom2": 102.0, "film_principal_strains": [-0.0438, -0.0438], "angle_as_laid_between_film_shortest_in_plane_bond_and_face_shortest_repeat_degrees": 10.9, "k_mesh": [3, 3, 1], "structure_relaxed_by_PET_MAD": {"cell_angstrom": [[-9.397, 5.425, 0.0], [0.0, -10.851, 0.0], [0.0, 0.0, 32.696]], "elements": ["Hf", "Hf", "Hf", "Hf", "Hf", "Hf", "Hf", "Hf", "Hf", "Hf", "Hf", "Hf", "B", "B", "B", "B", "B", "B", "B", "B", "B", "B", "B", "B", "B", "B", "B", "B", "B", "B", "B", "B", "B", "B", "B", "B", "Hf", "Hf", "Hf", "Hf", "Hf", "Hf", "Hf", "Hf", "Hf", "Hf", "Hf", "Hf", "B", "B", "B", "B", "B", "B", "B", "B", "B", "B", "B", "B", "B", "B", "B", "B", "B", "B", "B", "B", "B", "B", "B", "B", "Hf", "Hf", "Hf", "Hf", "Hf", "Hf", "Hf", "Hf", "Hf", "Hf", "Hf", "Hf", "B", "B", "B", "B", "B", "B", "B", "B", "B", "B", "B", "B", "B", "B", "B", "B", "B", "B", "B", "B", "B", "B", "B", "B", "Sr", "Sr", "Sr", "Sr", "Sr", "Sr", "Sr", "Sr", "Sr", "Sr", "Sr", "Sr", "Sr", "Sr", "Sr", "Sr", "Sr", "Sr", "Sr", "Sr", "Sr", "Sr", "Sr", "Sr", "Sr", "Sr", "Sr", "Sr"], "positions_angstrom": [[-6.264, -5.425, 5.5], [-7.831, -2.713, 5.5], [-1.566, -8.138, 5.5], [-3.132, -5.425, 5.5], [-4.698, -2.713, 5.5], [-6.264, 0.0, 5.5], [-7.831, 2.713, 5.5], [-9.397, 0.0, 5.5], [-1.566, -2.713, 5.5], [-3.132, 0.0, 5.5], [-4.698, -8.138, 5.5], [-9.397, -5.425, 5.5], [-6.264, -3.617, 7.176], [-7.83, -0.904, 7.176], [-1.566, -6.33, 7.176], [-3.132, -3.617, 7.176], [-4.698, -0.904, 7.176], [-6.264, 1.808, 7.176], [-7.83, -6.33, 7.176], [-9.396, 1.808, 7.176], [-1.566, -0.904, 7.176], [-3.132, -9.042, 7.176], [-4.698, -6.33, 7.176], [-9.396, -3.617, 7.176], [-4.699, -4.521, 7.176], [-6.265, -1.808, 7.176], [-0.0, -7.233, 7.176], [-1.567, -4.521, 7.176], [-3.133, -1.808, 7.176], [-4.699, 0.905, 7.176], [-6.265, -7.233, 7.176], [-7.831, 0.905, 7.176], [-0.0, -1.808, 7.176], [-1.567, -9.946, 7.176], [-3.133, -7.233, 7.176], [-7.831, -4.521, 7.176], [-6.265, -5.425, 8.914], [-7.831, -2.713, 8.914], [-1.566, -8.138, 8.914], [-3.132, -5.425, 8.914], [-4.698, -2.713, 8.914], [-6.265, 0.0, 8.914], [-7.831, 2.713, 8.914], [-0.0, -5.425, 8.914], [-1.566, -2.713, 8.914], [-3.132, 0.0, 8.914], [-4.698, 2.713, 8.914], [0.0, 0.0, 8.914], [-6.256, -3.621, 10.658], [-7.836, -0.904, 10.647], [-1.572, -6.327, 10.675], [-3.13, -3.627, 10.675], [-4.695, -0.911, 10.646], [-6.259, 1.812, 10.647], [-7.823, 4.522, 10.648], [-0.004, -3.622, 10.659], [-1.566, -0.911, 10.648], [-3.132, 1.815, 10.659], [-4.69, -6.326, 10.675], [-0.004, -9.038, 10.648], [-4.689, -4.525, 10.675], [-6.258, -1.813, 10.648], [-0.005, -7.231, 10.658], [-1.572, -4.526, 10.675], [-3.13, -1.816, 10.658], [-4.695, 0.911, 10.648], [-6.256, 3.621, 10.659], [-7.836, 0.902, 10.648], [-0.002, -1.814, 10.647], [-1.567, 0.91, 10.646], [-3.131, -7.226, 10.675], [-7.823, -4.522, 10.646], [-6.25, -5.422, 12.436], [-7.829, -2.711, 12.377], [-1.573, -8.128, 12.437], [-3.131, -5.424, 12.513], [-4.688, -2.72, 12.434], [-6.263, 0.002, 12.37], [-7.827, 2.714, 12.38], [-0.01, -5.426, 12.436], [-1.568, -2.723, 12.435], [-3.131, 0.002, 12.378], [-4.693, 2.726, 12.437], [0.002, 0.001, 12.368], [-6.287, -3.592, 14.118], [-7.802, -0.914, 14.013], [-1.529, -6.351, 14.234], [-3.126, -3.573, 14.23], [-4.698, -0.874, 14.013], [-6.284, 1.793, 14.022], [-7.85, 4.512, 14.031], [-9.362, 1.822, 14.117], [-1.56, -0.878, 14.028], [-3.136, 1.776, 14.119], [-4.733, -6.346, 14.233], [-9.373, -3.63, 14.027], [-4.73, -4.496, 14.231], [-6.282, -1.793, 14.028], [0.031, -7.255, 14.119], [-1.525, -4.502, 14.234], [-3.122, -1.775, 14.118], [-4.698, 0.881, 14.034], [-6.293, 3.606, 14.125], [-7.804, 0.914, 14.031], [0.027, -1.791, 14.011], [-1.559, 0.876, 14.012], [-3.132, -7.274, 14.235], [-7.853, -4.508, 14.011], [-6.928, -5.329, 16.338], [-3.145, -5.411, 16.425], [-8.754, -0.08, 16.332], [-5.089, -8.677, 16.36], [-10.715, -3.311, 16.325], [-4.958, -12.939, 16.337], [-10.555, -7.602, 16.336], [-9.008, -2.995, 20.131], [-5.031, -3.797, 20.221], [-10.417, 0.903, 20.224], [-7.722, -6.909, 20.134], [-3.654, -7.629, 20.234], [-6.376, -10.744, 20.162], [-11.787, -6.041, 20.053], [-10.857, -1.453, 23.694], [-6.829, -2.228, 23.694], [-2.802, -3.003, 23.694], [-9.514, -5.328, 23.694], [-5.487, -6.103, 23.694], [-8.172, -9.203, 23.694], [-4.144, -9.978, 23.694], [-7.277, -4.553, 27.196], [-3.25, -5.328, 27.196], [-8.619, -0.678, 27.196], [-5.934, -8.428, 27.196], [-11.304, -3.778, 27.196], [-4.592, -12.304, 27.196], [-9.962, -7.653, 27.196]]}, "structure_relaxed_by_DFT": {"cell_angstrom": [[-9.397, 5.425, 0.0], [0.0, -10.851, 0.0], [0.0, 0.0, 32.696]], "elements": ["Hf", "Hf", "Hf", "Hf", "Hf", "Hf", "Hf", "Hf", "Hf", "Hf", "Hf", "Hf", "B", "B", "B", "B", "B", "B", "B", "B", "B", "B", "B", "B", "B", "B", "B", "B", "B", "B", "B", "B", "B", "B", "B", "B", "Hf", "Hf", "Hf", "Hf", "Hf", "Hf", "Hf", "Hf", "Hf", "Hf", "Hf", "Hf", "B", "B", "B", "B", "B", "B", "B", "B", "B", "B", "B", "B", "B", "B", "B", "B", "B", "B", "B", "B", "B", "B", "B", "B", "Hf", "Hf", "Hf", "Hf", "Hf", "Hf", "Hf", "Hf", "Hf", "Hf", "Hf", "Hf", "B", "B", "B", "B", "B", "B", "B", "B", "B", "B", "B", "B", "B", "B", "B", "B", "B", "B", "B", "B", "B", "B", "B", "B", "Sr", "Sr", "Sr", "Sr", "Sr", "Sr", "Sr", "Sr", "Sr", "Sr", "Sr", "Sr", "Sr", "Sr", "Sr", "Sr", "Sr", "Sr", "Sr", "Sr", "Sr", "Sr", "Sr", "Sr", "Sr", "Sr", "Sr", "Sr"], "positions_angstrom": [[-6.264, -5.425, 5.5], [-7.831, -2.713, 5.5], [-1.566, -8.138, 5.5], [-3.132, -5.425, 5.5], [-4.698, -2.713, 5.5], [-6.264, 0.0, 5.5], [-7.831, 2.713, 5.5], [-9.397, 0.0, 5.5], [-1.566, -2.713, 5.5], [-3.132, 0.0, 5.5], [-4.698, -8.138, 5.5], [-9.397, -5.425, 5.5], [-6.264, -3.617, 7.176], [-7.83, -0.904, 7.176], [-1.566, -6.33, 7.176], [-3.132, -3.617, 7.176], [-4.698, -0.904, 7.176], [-6.264, 1.808, 7.176], [-7.83, -6.33, 7.176], [-9.396, 1.808, 7.176], [-1.566, -0.904, 7.176], [-3.132, -9.042, 7.176], [-4.698, -6.33, 7.176], [-9.396, -3.617, 7.176], [-4.699, -4.521, 7.176], [-6.265, -1.808, 7.176], [-0.0, -7.233, 7.176], [-1.567, -4.521, 7.176], [-3.133, -1.808, 7.176], [-4.699, 0.905, 7.176], [-6.265, -7.233, 7.176], [-7.831, 0.905, 7.176], [-0.0, -1.808, 7.176], [-1.567, -9.946, 7.176], [-3.133, -7.233, 7.176], [-7.831, -4.521, 7.176], [-6.265, -5.425, 8.914], [-7.831, -2.713, 8.914], [-1.566, -8.138, 8.914], [-3.132, -5.425, 8.914], [-4.698, -2.713, 8.914], [-6.265, 0.0, 8.914], [-7.831, 2.713, 8.914], [0.0, -5.425, 8.914], [-1.566, -2.713, 8.914], [-3.132, 0.0, 8.914], [-4.698, 2.713, 8.914], [0.0, 0.0, 8.914], [-6.259, -3.62, 10.653], [-7.835, -0.903, 10.643], [-1.573, -6.326, 10.662], [-3.133, -3.624, 10.662], [-4.697, -0.908, 10.642], [-6.263, 1.812, 10.643], [-7.827, 4.522, 10.645], [-0.007, -3.62, 10.653], [-1.568, -0.908, 10.644], [-3.133, 1.816, 10.653], [-4.693, -6.326, 10.663], [-0.003, -9.039, 10.645], [-4.692, -4.524, 10.662], [-6.262, -1.811, 10.645], [-0.007, -7.23, 10.653], [-1.573, -4.525, 10.663], [-3.133, -1.816, 10.653], [-4.698, 0.908, 10.645], [-6.259, 3.621, 10.653], [-7.835, 0.904, 10.645], [-0.003, -1.812, 10.643], [-1.568, 0.908, 10.643], [-3.133, -7.226, 10.663], [-7.827, -4.521, 10.642], [-6.252, -5.424, 12.404], [-7.832, -2.712, 12.359], [-1.575, -8.126, 12.404], [-3.133, -5.425, 12.472], [-4.691, -2.724, 12.404], [-6.266, 0.0, 12.364], [-7.832, 2.713, 12.36], [-0.015, -5.426, 12.404], [-1.573, -2.725, 12.404], [-3.133, 0.0, 12.359], [-4.694, 2.726, 12.405], [-0.001, 0.0, 12.364], [-6.287, -3.597, 14.088], [-7.815, -0.915, 14.003], [-1.537, -6.348, 14.177], [-3.131, -3.58, 14.175], [-4.698, -0.884, 13.998], [-6.283, 1.8, 14.001], [-7.847, 4.511, 14.018], [-9.372, 1.819, 14.089], [-1.569, -0.885, 14.015], [-3.138, 1.781, 14.09], [-4.731, -6.345, 14.176], [-9.38, -3.625, 14.016], [-4.729, -4.5, 14.174], [-6.282, -1.799, 14.014], [0.021, -7.25, 14.091], [-1.536, -4.504, 14.175], [-3.129, -1.78, 14.09], [-4.699, 0.886, 14.018], [-6.292, 3.608, 14.091], [-7.816, 0.915, 14.017], [0.017, -1.799, 13.999], [-1.568, 0.885, 13.999], [-3.135, -7.268, 14.177], [-7.848, -4.509, 13.998], [-6.952, -5.316, 16.379], [-3.138, -5.416, 16.398], [-8.709, -0.081, 16.388], [-5.126, -8.689, 16.388], [-10.713, -3.341, 16.369], [-4.976, -12.904, 16.386], [-10.539, -7.588, 16.377], [-8.992, -3.007, 20.092], [-5.009, -3.823, 20.164], [-10.42, 0.873, 20.158], [-7.718, -6.938, 20.101], [-3.653, -7.634, 20.173], [-6.362, -10.764, 20.137], [-11.766, -6.067, 20.071], [-10.854, -1.452, 23.676], [-6.827, -2.228, 23.676], [-2.8, -3.003, 23.676], [-9.512, -5.328, 23.676], [-5.485, -6.103, 23.676], [-8.17, -9.203, 23.676], [-4.142, -9.978, 23.676], [-7.275, -4.553, 27.178], [-3.248, -5.328, 27.178], [-8.617, -0.678, 27.178], [-5.932, -8.428, 27.178], [-11.302, -3.778, 27.178], [-4.59, -12.303, 27.178], [-9.96, -7.653, 27.178]]}, "work_of_adhesion_is_capped": "The calculated work to part is larger than the metal's own work of cohesion, so the work of adhesion is the latter. The work to part is the interface's, and a margin of under about 0.1 J/m² doesn't settle which would break first.", "notes_on_the_results": {"warnings": ["The first layer's atoms have moved sideways against one another by 0.7 Å in rms, so that layer has turned or rearranged under the rest of the film, and the results are for that structure. In PET-MAD this placing takes 2.71 J/m² to part, against a median of 2.71 for all 16.", "To fit the cell, the film's area is reduced by over 5%. The metal's surface energy is that strained film's. The comparison with measurements used unstrained ones, so it doesn't test this one.", "The work to part, the contact angle and any cap on the work of adhesion are the strained film's too. A thick film or a drop would shed the strain, and its values would need a less strained cell."]}, "run_times": ["search of a film's placings with PET-MAD (136 atoms): 165 s on 16 vCPUs (AMD EPYC).", "r²SCAN+rVV10 relaxation of a slab, 5 runs (28 to 136 atoms): 18 to 387 s each on 16 vCPUs (AMD EPYC, Intel Xeon).", "r²SCAN+rVV10 relaxation of a metal's crystal and slab, 2 runs (8 atoms): 11 to 18 s each on 16 vCPUs (AMD EPYC, Intel Xeon)."]}